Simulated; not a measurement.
{"molecule": "Sb(vinyl)3", "what": "The cross section and rate for the ionisation of trivinylantimony by electrons, with its polarisability, in the gas", "formula": "C6H9Sb", "ligands": {"vinyl": "vinyl"}, "about": "Each species is calculated as one molecule in vacuum, in its lowest form found. Molecules are chosen to fill series, and some have never been made.", "series": ["The ions of M(vinyl)3, in the gas", "The ions of SbX3, in the gas", "The ions of SbH₃₋ₙ(vinyl)ₙ, in the gas", "The ions of Sb(vinyl)ₙ, in the gas", "The ions of Sb(vinyl)₃₋ₙClₙ, in the gas"], "method": {"structure": "The lowest form found of the neutral, a singlet, from starts that the learned potential OrbMol-v2 proposed. It was relaxed in ωB97X-D3(BJ), in PySCF.", "cross_section": "The binary-encounter-Bethe (BEB) model of Kim and Rudd (Phys. Rev. A 50, 3954), a formula with no fitted constant, on the binding and kinetic energies of Hartree–Fock orbitals from PySCF 2.15.1. Those are in def2-TZVP. The level with the largest share (94%) of the orbital that ωB97X-D3(BJ)'s ion lacks is moved to ωB97M-V's vertical ionisation energy, as is any that lies above that, and the others keep Hartree–Fock's energies, which are often too deep. The rates depend strongly on those levels, so they're rougher than the peak. It's the total over all the ions that a collision gives, but leaves out excitation followed by autoionisation. Orbitals of like energies are listed together. Atoms beyond Ne have that basis uncontracted, and SBKJC core potentials, after Huo and Kim (Chem. Phys. Lett. 319, 576). Ionisation from those cores is left out.", "on_G₀W₀'s_levels": "The same sum, on ωB97X-D3(BJ)'s orbitals in that basis, with their binding energies from PySCF's G₀W₀ (density-fitted, by analytic continuation), and with no level moved. Each estimates a band of the photoelectron spectrum, without spin–orbit coupling, though beyond about 20 eV a real band often breaks up into satellites. Levels that DFT puts deeper than 40 eV only keep DFT's energies, and are marked so. A level's make-up is Löwdin's, in the free atoms' orbitals.", "dipole_and_polarisability": "ωB97M-V without its VV10 term, in PySCF, with all electrons in x2c-TZVPPall and diffuse functions. The polarisability is the electronic part alone, from the dipole in small static fields."}, "checks_against_measurements": ["On 13 measured peak cross sections of main-group molecules (etchants, CO2 and halides of Si, Ga, Ge and Sn), BEB on Hartree–Fock's levels is off by a mean of 1.54 Å² (20.6%), and it misses the limits that were set beforehand (20% in values, 50% in their differences, and 85% of those with the right sign). Its mean signed error is -9.8%, and its largest is 3.71 Å². Its differences between related molecules are 38% off, and 10 of the 11 that are clearly not zero have the right sign. On those 13, BEB on G₀W₀'s levels is off by 22.7%, and misses the limits too. On 7 more (alcohols, oxides of nitrogen and C2H2), which are too few to judge, the two are off by 12.5% and 20.6%, or 16.1% and 19.5% with a rough value for SiMe4.", "The rates, and the cross sections away from the peak, aren't checked.", "On 240 measured photoelectron bands up to 20 eV, of 50 small closed-shell molecules with no metal (matched in order), G₀W₀ is off by a mean of 0.24 eV (1.6%) and at most 1.0 eV, which passes the limit of 3% that was set beforehand. On 58 measured first bands of closed shells, many with heavy atoms, G₀W₀ is off by a mean of 0.15 eV (1.3%) and at most 0.5 eV, which passes the limit of 3% that was set beforehand. Radicals' aren't checked.", "On 16 measured polarisabilities (of hydrides, halides, three metallocenes and OsO4), ωB97M-V is off by a mean of 0.31 Å³ (3.6%), which passes the limit of 6% that was set beforehand, as do its trends. It had no case like this one, so this counts as unchecked."], "vertical_ionisation_energy_eV": {"ωB97M-V": 8.46, "PBE0-D3(BJ)": 8.31, "r²SCAN-D4": 8.23, "B2GP-PLYP-D3(BJ)": 8.42, "CCSD(T)": 8.5}, "Hartree–Fock_orbitals_[binding_eV,kinetic_eV,electrons]": [[8.8, 19.0, 2, "moved to the ionisation energy"], [10.2, 27.4, 4], [10.7, 24.3, 2], [11.7, 26.4, 4], [14.6, 26.7, 2], [15.3, 32.2, 4], [16.5, 31.3, 2], [17.0, 26.5, 4], [18.7, 22.5, 2], [20.9, 33.3, 4], [22.3, 26.9, 2], [28.0, 39.9, 6], [305.7, 436.0, 12]], "BEB_cross_section_Å²": {"10 eV": 0.417, "12 eV": 1.7, "15 eV": 4.13, "20 eV": 8.22, "30 eV": 14.1, "50 eV": 18.5, "70 eV": 19.1, "100 eV": 18.2, "200 eV": 14.0, "500 eV": 8.02, "1000 eV": 4.81}, "its_peak": {"eV": 67, "Å²": 19.1}, "BEB_rate_coefficient_for_Maxwellian_electrons_m³_per_s": {"kT = 2 eV": {"value": 8.4e-16, "with_the_methods'_highest_and_lowest_ionisation_energies": [8.3e-16, 9.2e-16]}, "kT = 3 eV": {"value": 5.7e-15, "with_the_methods'_highest_and_lowest_ionisation_energies": [5.7e-15, 6e-15]}, "kT = 5 eV": {"value": 3.2e-14, "with_the_methods'_highest_and_lowest_ionisation_energies": [3.2e-14, 3.3e-14]}, "kT = 10 eV": {"value": 1.5e-13, "with_the_methods'_highest_and_lowest_ionisation_energies": [1.5e-13, 1.5e-13]}}, "on_G₀W₀'s_levels": {"G₀W₀_levels_[binding_eV,kinetic_eV,electrons,make-up]": [[8.7, 20.0, 2, "48% Sb 5p, 28% C 2p"], [9.9, 29.7, 4, "85% C 2p"], [10.4, 26.6, 2, "85% C 2p"], [10.9, 27.1, 2, "67% C 2p"], [11.2, 25.8, 2, "67% C 2p"], [13.6, 27.6, 2, "51% C 2p, 36% H 1s"], [14.0, 32.9, 4, "64% C 2p, 27% H 1s"], [15.1, 31.8, 2, "67% C 2p, 24% H 1s"], [15.6, 26.6, 4, "68% C 2p, 25% H 1s"], [17.0, 24.2, 2, "52% C 2p, 21% H 1s"], [18.7, 34.1, 4, "32% C 2s, 32% H 1s"], [19.6, 26.2, 2, "34% C 2p, 26% C 2s"], [23.9, 41.5, 4, "66% C 2s"], [24.3, 37.5, 2, "65% C 2s"], [279.7, 435.5, 12, "99% C 1s", "DFT's"]], "BEB_cross_section_Å²": {"10 eV": 0.341, "12 eV": 1.81, "15 eV": 4.48, "20 eV": 9.2, "30 eV": 15.7, "50 eV": 20.4, "70 eV": 20.9, "100 eV": 19.8, "200 eV": 15.2, "500 eV": 8.67, "1000 eV": 5.19}, "its_peak": {"eV": 66, "Å²": 20.9}, "BEB_rate_coefficient_for_Maxwellian_electrons_m³_per_s": {"kT = 2 eV": 8.7e-16, "kT = 3 eV": 6.1e-15, "kT = 5 eV": 3.5e-14, "kT = 10 eV": 1.6e-13}, "agreement": "Its first level, at 8.69 eV, is 3% above ωB97M-V's vertical ionisation energy without its spin–orbit shift. Its peak is 10% above that on Hartree–Fock's levels, and its rate at kT = 3 eV is 7% above theirs."}, "in_ωB97M-V": {"dipole_moment_D": 0.52, "mean_polarisability_Å³": 18.1}, "atoms_in_ωB97X-D3(BJ)_Å": "Sb 0.000 0.000 0.000; C 2.847 -0.745 -0.785; C 1.567 -1.104 -0.912; H 3.662 -1.315 -1.250; H 3.144 0.140 -0.208; H 1.308 -1.998 -1.494; C -1.942 1.147 -2.045; C -1.255 0.053 -1.707; H -1.884 2.071 -1.455; H -2.594 1.177 -2.928; H -1.339 -0.853 -2.321; C -2.183 -2.096 0.571; C -0.933 -1.715 0.844; H -2.811 -1.552 -0.145; H -2.639 -2.970 1.054; H -0.345 -2.286 1.575", "run_times": ["ωB97X-D3(BJ) relaxations of a neutral species, with its vibrations, and its single points in four functionals and with spin–orbit coupling, and its ions at that structure, its Hartree–Fock orbitals and its dipole in small fields, in PySCF (16 atoms): 477 s on 8 vCPUs (AMD EPYC).", "ωB97X-D3(BJ) single points of a neutral and its cation, with the neutral's Hartree–Fock orbitals and G0W0 levels, in PySCF (16 atoms): 142 s on 8 vCPUs (AMD EPYC)."]}